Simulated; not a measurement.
{"formula": "Cr6Rh5Pt", "space_group": "Immm", "property": "relaxed structure and formation energy", "method": {"name": "r²SCAN", "program": "dft", "known_error": "On magnetic metals in our tests, it missed measured formation enthalpies by 0.08 eV per atom and volumes by 2% on average. Its competing phases and elements may have used any of our builds. Put on one zero, their energies agreed within 0.13 meV per atom in nine of ten, but about one magnetic run in fifty ended in another state."}, "notes": ["A learned potential took the relaxation's first steps, and DFT finished it. No distortion of lower symmetry was looked for, except any that an order of spins or orbitals brings, so the crystal may be unstable against one.", "In our tests the cohesive energies of 22 transition metals missed by 0.4 eV per atom on average, and a compound carries its elements' errors in proportion.", "The states at the Fermi level are averaged over about 0.1 eV.", "A label such as Cr1 counts that element's sites, in the structure's order.", "The formation energy is relative to antiferromagnetic bcc Cr, fcc Rh and fcc Pt.", "Our list of phases has no other structure of this formula, so none was compared.", "r²SCAN puts the magnetic metals Cr, Fe and Co too low in energy beside many of their compounds, so one that has been made can seem unstable, most of all where that element is among its competing phases. In our tests, the formation energies of CoSb, Co₂P, Zr₂Co, HfCo₂, FeGe, FeSi and Cr₃Si lay about 0.1 to 0.2 eV per atom above measured ones, but those of Pt's alloys with Cr or Fe (CrPt₃, FePt, FePt₃ and Fe₃Pt) lay about as far below.", "r²SCAN can give a metal moments that are too large, or that the real one lacks, and can choose the wrong order.", "r²SCAN's large moments on Cr made several metals' volumes over 5% too large in our tests."], "values": {"formation_energy_eV_per_atom": -0.208, "energy_above_hull_meV_per_atom": 5, "cohesive_energy_eV_per_atom": 4.69, "band_gap_eV": 0.0, "states_at_fermi_level_per_eV_per_atom": 1.0, "unenhanced_sommerfeld_coefficient_mJ_per_K2_per_mol_of_atoms": 2.35, "density_g_per_cm3": 10.3, "volume_Å3_per_atom": 13.72, "magnetic_order": "antiferromagnetic", "kind_of_order_is_decided_in_this_method": true, "net_moment_μB_per_formula_unit": 0.0, "formation_energy_with_spin_orbit_eV_per_atom": -0.205, "band_gap_with_spin_orbit_eV": 0.0, "states_at_fermi_level_with_spin_orbit_per_eV_per_atom": 1.02, "dimensions_of_bonding": 3, "is_polar": false, "nearest_neighbours_Å": {"Cr–Rh": 2.65, "Cr–Pt": 2.69}, "neighbours": {"Cr1": "6 Rh (2 at 2.65, 2 at 2.66 and 2 at 2.70 Å), 2 Pt at 2.69 Å and 4 Cr at 2.73 Å [cuboctahedron]", "Cr2": "7 Rh at 2.65 to 2.68 Å, 1 Pt at 2.69 Å and 4 Cr (2 at 2.71 and 2 at 2.73 Å) [cuboctahedron]", "Rh1": "8 Cr (4 at 2.65 and 4 at 2.67 Å) and 4 Rh at 2.73 Å [cuboctahedron]", "Rh2": "8 Cr (6 at 2.66 and 2 at 2.67 Å) and 4 Rh (2 at 2.71 and 2 at 2.73 Å) [cuboctahedron]", "Rh3": "8 Cr (2 at 2.65, 4 at 2.68 and 2 at 2.70 Å), 2 Rh at 2.71 Å and 2 Pt at 2.73 Å [cuboctahedron]", "Pt": "8 Cr at 2.69 Å and 4 Rh at 2.73 Å [cuboctahedron]"}, "shortest_distances_of_other_pairs_Å": {"Pt–Pt": 3.85}, "lowest_mixture_of_other_formulas": [{"formula": "CrRh", "space_group": "Pmma", "share_of_atoms": 0.833, "formation_energy_eV_per_atom": -0.159, "structure_is_by_analogy": true}, {"formula": "CrPt", "space_group": "P4/mmm", "share_of_atoms": 0.167, "formation_energy_eV_per_atom": -0.477, "structure_is_from": "the Materials Project"}], "energy_above_that_mixture_meV_per_atom": 5}, "structure": {"cell": {"a": 3.852, "b": 7.393, "c": 11.566}, "sites": [["Cr", "4g", 0, 0.2467, 0], ["Cr", "8l", 0, 0.2519, 0.3326], ["Rh", "2b", 0, 0.5, 0.5], ["Rh", "4i", 0, 0, 0.1672], ["Rh", "4j", 0.5, 0, 0.3324], ["Pt", "2c", 0.5, 0.5, 0]], "relaxed_in": "r²SCAN", "before_relaxation": {"source": "a calculated one from the Alexandria database", "space_group": "Immm", "cell": {"a": 3.794, "b": 7.364, "c": 11.577}, "sites": [["Cr", "4g", 0, 0.2469, 0], ["Cr", "8l", 0, 0.2522, 0.3346], ["Rh", "2b", 0, 0.5, 0.5], ["Rh", "4i", 0, 0, 0.1675], ["Rh", "4j", 0.5, 0, 0.3325], ["Pt", "2c", 0.5, 0.5, 0]]}}, "notes_on_the_results": {"notes": ["The values with spin–orbit coupling rest on a further run, with no atom moved and the spins started along c. All the others leave it out. The coupling's change in the states at the Fermi level is only rough, above all near a band's edge, since its tetrahedra aren't corrected for the bands' curvature.", "The hull is built from a list of measured and predicted phases of these elements, in the same method. Most of those were relaxed by a learned potential and then loosely by DFT, which in a few left the potential's cell as it was. Where a further search of such a phase's structure and magnetic order ended lower and lowers the hull, that result counts."]}, "run_times": {"relaxation_and_ground_state": ["The learned potential PET-OMat, first guess at the structure, which DFT may not use (12 atoms): 10 s on 4 vCPUs (Intel Xeon).", "r²SCAN single point, 17 runs: from 16 s (12 atoms, 72 k-points, spin-polarised) to 95 s (12 atoms, 192 k-points, spin-polarised, light settings) on 4 vCPUs (Intel Xeon), summing to 12 min.", "r²SCAN single point, 28 runs (spin-polarised): from 8 s (12 atoms, 192 k-points, light settings) to 43 s (24 atoms, 270 k-points) on 16 vCPUs (AMD EPYC), summing to 9.0 min.", "r²SCAN relaxation, 10 runs (spin-polarised): from 18 s (12 atoms, 240 k-points, 2 steps) to 1.9 min (24 atoms, 120 k-points, 11 steps) on 16 vCPUs (AMD EPYC), summing to 7.6 min.", "r²SCAN single point with band energies (24 atoms, 270 k-points, bands at 120 k-points, spin-polarised): 69 s on 16 vCPUs (AMD EPYC).", "r²SCAN single point with density of states (24 atoms, 72 k-points, 576-point k-mesh for the density of states, spin-polarised): 42 s on 16 vCPUs (AMD EPYC).", "r²SCAN+SOC single point with density of states (24 atoms, 72 k-points, 576-point k-mesh for the density of states): 2.6 min on 16 vCPUs (AMD EPYC).", "Together these used 6.4 vCPU-hours."]}}